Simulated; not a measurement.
{"formula": "C12H12MnN10O2", "space_group": "P2_1/c", "property": "effective masses", "method": {"name": "r²SCAN+rVV10 without spin–orbit coupling or phonons, as the bare bands' conductivity masses, averaged over each edge's carriers at 300 K", "program": "The DFT code and BoltzTraP2 26.3.1"}, "notes": ["A carrier's mass is the harmonic mean over directions.", "The distance to the next band is the least at one k-point, among the states within 0.1 eV of the edge.", "The moments are held in their order, which a real crystal may have lost at 300 K. Another order, even of nearly the same energy, can halve or double a heavy mass.", "Values are capped at 50 mₑ. A heavier mass is only rough, and the interpolation's noise can make it far too light.", "Coordinates of k are in the reciprocal axes of the conventional cell.", "The remaining notes are on the crystal's structure and ground state.", "Without a U, the gap in r²SCAN+rVV10 of a compound with moments on an open d shell can be several times too narrow.", "r²SCAN+rVV10 can choose the wrong magnetic order, or give one to a crystal that really has none."], "caution": "Some of these results are doubtful; see the notes after them.", "structure": {"cell": {"a": 7.888, "b": 12.92, "c": 7.299, "beta": 99.93}, "sites": [["Mn", "2a", 0, 0, 0], ["C", "4e", 0.0704, 0.2245, 0.9512], ["C", "4e", 0.2168, 0.1773, 0.8858], ["C", "4e", 0.3377, 0.023, 0.8145], ["C", "4e", 0.3476, 0.2343, 0.8282], ["C", "4e", 0.4709, 0.0741, 0.7507], ["C", "4e", 0.477, 0.1816, 0.7601], ["O", "4e", 0.1489, 0.0112, 0.284], ["N", "4e", 0.0358, 0.1752, 0.4627], ["N", "4e", 0.0534, 0.6674, 0.4928], ["N", "4e", 0.113, 0.6716, 0.9731], ["N", "4e", 0.1665, 0.7346, 0.4457], ["N", "4e", 0.214, 0.0731, 0.882], ["H", "4e", 0.1097, 0.0681, 0.3585], ["H", "4e", 0.1469, 0.5527, 0.858], ["H", "4e", 0.3285, 0.5609, 0.3131], ["H", "4e", 0.3456, 0.1819, 0.3354], ["H", "4e", 0.419, 0.7234, 0.7864], ["H", "4e", 0.4297, 0.5303, 0.8003]], "relaxed_in": "r²SCAN+rVV10", "starting_structure": "a measured one from the Crystallography Open Database"}, "values": {"electron_mass_mₑ": 3.0, "electron_masses_by_direction_mₑ": {"at 4° from a": 1.9, "along b": 3.3, "at 4° from the normal to the ab plane": 6.1}, "electron_density_of_states_mass_mₑ": 3.6, "effective_density_of_conduction_states_at_300_K_per_cm3": 1.7e+20, "conduction_bottom_at": "near k = (0.01, 0.06, 0.39)", "distance_to_the_next_conduction_band_of_its_spin_eV": 0.01, "hole_mass_mₑ": "over 50", "hole_masses_by_direction_mₑ": {"along a": "over 50", "along b": "over 50", "normal to the ab plane": "over 50"}, "hole_density_of_states_mass_mₑ": 19, "effective_density_of_valence_states_at_300_K_per_cm3": 2.1e+21, "valence_top_at": "zone-boundary point k = (0, 0.5, 0.5)", "distance_to_the_next_valence_band_of_its_spin_eV": 0.23}, "ground_state": {"method": "r²SCAN+rVV10", "program": "dft", "energy_above_hull_meV_per_atom": 231, "magnetic_order": "antiferromagnetic", "kind_of_order_is_decided_in_this_method": false}, "notes_on_the_results": {"notes": ["The valence band comes within 0.02 eV of its top at a point near k = (0.01, 0.06, 0.39) too.", "Holes, whose edge lies at the zone-boundary point k = (0, 0.5, 0.5): 250 mₑ along a, 2400 along b and 10000 normal to the ab plane, with a harmonic mean of 660. Their band comes within 0.02 eV of that edge at a point near k = (0.01, 0.06, 0.39), where the gap counts as direct. Their density-of-states mass, with all bands and valleys, is 19.4 mₑ. At the edge's own wavevector, the next band of its spin lies 0.23 eV lower. Among the states within 0.1 eV of the edge, that vertical distance is no smaller.", "The gap of these bands, 1.52 eV, is well under HSE06's, 3.17, so their edges may be other states than the real ones, or have other shapes.", "The remaining notes are on the crystal's structure and ground state.", "The magnetic order is undecided, since the lowest states are too close to rank with confidence. The spins lie 7.3 Å or more apart and hardly couple, so they would be paramagnetic at all but the lowest temperatures."], "on_the_method": {"known_error": "We have no test on magnets or on crystals of molecules or on bands as narrow as its electrons' and holes', whose masses depend strongly on the functional, and whose real carriers often hop as small polarons."}}, "run_times": {"this_property": ["r²SCAN+rVV10 single point with band energies, 6 runs (74 atoms, 60 k-points, spin-polarised): from 45 s (bands at 2 k-points) to 8.2 min (bands at 320 k-points) on 16 vCPUs (Intel Xeon), summing to 23 min.", "BoltzTraP2, band interpolation and Boltzmann transport (74 atoms, 12 bands, 534 irreducible k-points): 5 s on 4 vCPUs (AMD EPYC).", "Together these used 6.1 vCPU-hours."]}}